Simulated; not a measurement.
{"formula": "Ca2PbFeCl8", "space_group": "P2/m", "property": "effective masses", "method": {"name": "r²SCAN+U+rVV10 without spin–orbit coupling or phonons, as the bare bands' conductivity masses, averaged over each edge's carriers at 300 K", "program": "The DFT code and BoltzTraP2 26.3.1"}, "notes": ["A carrier's mass is the harmonic mean over directions.", "The distance to the next band is the least at one k-point, among the states within 0.1 eV of the edge.", "Spin–orbit coupling on its heavy atoms can change the masses markedly.", "The moments are held in their order, which a real crystal may have lost at 300 K. Another order, even of nearly the same energy, can halve or double a heavy mass.", "Values are capped at 50 mₑ. A heavier mass is only rough, and the interpolation's noise can make it far too light.", "These masses can depend strongly on the U, and with the same U two codes differed by a quarter in one of our tests. Real carriers in such a crystal may hop as small polarons, which are left out.", "The remaining notes are on the crystal's structure and ground state.", "In our tests on five chlorides and bromides, the gap in r²SCAN with a U was up to 1.5 eV too narrow.", "r²SCAN+U+rVV10 can choose the wrong magnetic order, or give one to a crystal that really has none."], "caution": "Some of these results are doubtful; see the notes after them.", "values": {"electron_mass_mₑ": "over 50", "electron_masses_by_direction_mₑ": {"at 2° from c": "over 50", "along b": "over 50", "at 2° from the normal to the bc plane": "over 50"}, "electron_density_of_states_mass_mₑ": 19, "effective_density_of_conduction_states_at_300_K_per_cm3": 2e+21, "distance_to_the_next_conduction_band_of_its_spin_eV": 0.27, "hole_mass_mₑ": 32, "hole_masses_by_direction_mₑ": {"along c": 11, "along b": "over 50", "along a": "over 50"}, "hole_density_of_states_mass_mₑ": 13, "effective_density_of_valence_states_at_300_K_per_cm3": 1.2e+21, "distance_to_the_next_valence_band_of_its_spin_eV": 0.35}, "structure": {"cell": {"a": 6.097, "b": 8.173, "c": 6.395, "beta": 90.31}, "sites": [["Ca", "2i", 0, 0.2625, 0], ["Pb", "1g", 0.5, 0, 0.5], ["Fe", "1h", 0.5, 0.5, 0.5], ["Cl", "2m", 0.2347, 0, 0.8631], ["Cl", "2n", 0.2534, 0.5, 0.8252], ["Cl", "4o", 0.2647, 0.2822, 0.3467]], "relaxed_in": "r²SCAN+U+rVV10 (U = 2.5 eV on Fe)", "starting_structure": "a calculated one from the Alexandria database"}, "ground_state": {"method": "r²SCAN+U+rVV10", "program": "dft", "energy_above_hull_meV_per_atom": 46, "magnetic_order": "antiferromagnetic"}, "notes_on_the_results": {"notes": ["Electrons: 120 mₑ at 2° from c, 460 along b and 1000 at 2° from the normal to the bc plane, with a harmonic mean of 250. Their density-of-states mass, with all bands and valleys, is 18.5 mₑ. At the edge's own wavevector, the next band of its spin lies 0.29 eV higher. Among the states within 0.1 eV of the edge, that vertical distance falls to about 0.27 eV.", "Holes: 11.3 mₑ along c, 340 along b and 590 along a, with a harmonic mean of 32.2. Their density-of-states mass, with all bands and valleys, is 13.1 mₑ. At the edge's own wavevector, the next band of its spin lies 0.62 eV lower. Among the states within 0.1 eV of the edge, that vertical distance falls to about 0.35 eV.", "The magnetic cell is twice as large as the crystal's primitive cell. That folds the bands, so the next band can be the same one, brought from another wavevector."], "on_the_method": {"known_error": "We have no test on magnets or on bands as narrow as its electrons' and holes', whose masses depend strongly on the functional and the U, and whose real carriers often hop as small polarons."}}, "run_times": {"this_property": ["r²SCAN+U+rVV10 single point with band energies, 4 runs (24 atoms, 54 k-points, spin-polarised): from 49 s (bands at 27 k-points) to 3.6 min (bands at 320 k-points) on 16 vCPUs (Intel Xeon), summing to 9.2 min.", "BoltzTraP2, band interpolation and Boltzmann transport (24 atoms, 10 bands, 114 irreducible k-points): 5 s on 4 vCPUs (Intel Xeon).", "Together these used 2.5 vCPU-hours."]}}